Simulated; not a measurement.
{"subject": "A step of wet etching: the Ge–O bond of GeF₃–OSiH₃, attacked in water by F⁻, with 3 further water molecules", "context": "The cluster is a free molecule that stands for one site of SiGe's oxide, with no lattice to hold it. The etchant is met in ammonium fluoride and buffered HF. Clusters and etchants are crossed systematically, so this needn't be a workable etch, and one step's rate isn't a film's etch rate.", "cluster_smiles": "[F][Ge:1]([F])([F])[O:2][SiH3]", "etchant_smiles": "[F-:3]", "numbered_atoms": "1 is the centre, 2 leaves it, and 3 or an atom like it attacks. Protons on N, O, S and halogens are free to move, so the names are of the starting forms.", "total_charge": -1, "method": {"search": "A learned potential (OrbMol-v2), with a correction for the solvent that we fitted to DFT, searched at random for the complexes, intermediates and saddles, with protons passing directly or by way of the other molecules. It kept only paths on which the named etchant breaks the named bond, though a water may bind the centre too, and which leave the cluster's other bonds whole. So an attack by another of the molecules, on another bond or on a capping group may be faster. Most of that search ran on a quicker network that we taught to copy the potential, which then refined the lowest. All structures are closed shells, so no path by way of radicals, or of the solid's own electrons and holes, was searched.", "structures_and_vibrations": "B3LYP-D4 in PySCF, in a C-PCM continuum of water with SMD's radii (but at least 2 Å for metals), then converged the lowest candidates, followed each saddle downhill to both its ends by relaxations in short steps, and gave the vibrations, by differences of its forces. Its basis is def2-SVP on H to F, and def2-TZVP on heavier atoms without the main groups' f functions, with diffuse functions on N, chalcogens and halogens. Every structure, vibration and energy here is from DFT or beyond. ", "energies": "Final energies are single points by PySCF, in the def2-TZVPD basis with density fitting, in SMD's continuum of water at 25 °C, with SMD18's radii for Br and I and at least 2 Å for each metal. Elements past Kr have def2's scalar-relativistic core potentials, and there is no other relativity, no spin–orbit coupling and no counterpoise correction. The second continuum is C-PCM, with 1.2 times the van der Waals radii (1.32 Å for H, and at least 2.4 Å for metals) and no surface tensions. The values in a vacuum are on the same structures. There most ions with two or more negative charges don't bind their last electrons, which only the basis holds in. CCSD(T) is a composite estimate of its basis limit in a vacuum, with ωB97M-V's solvation energy added: Hartree–Fock in quadruple zeta, MP2's correlation extrapolated from triple and quadruple zeta (both by PySCF), and Psi4's DLPNO-CCSD(T) less its local MP2 in triple zeta, with its normal cut-offs, but for a tight one on pairs and looser ones on triples. The bases are jun-cc-pV(n+d)Z for H, B to F and Al to Cl, cc-pwCVnZ for the d block, and aug-cc-pwCVnZ less its highest diffuse shell for the heavier p block, with core potentials from Cu on. The d block's outer cores and the heavier p block's d shells are correlated, and other cores are frozen. On 14 small reactions of ours, the local approximation was 0.014 eV (0.6% of their mean size) from canonical CCSD(T) on average, and at most 0.04 eV (3%), and bound every complex a little too weakly.", "charges_and_bond_orders": "Charges, Wiberg's bond orders (both in intrinsic atomic orbitals) and frontier levels are ωB97M-V's in SMD. Atoms are numbered by their lines in that point's own structure, and angles are in degrees.", "free_energies": "A free energy adds to each method's energy the zero-point and thermal terms of a rigid rotor and harmonic oscillator, with Grimme's free-rotor entropy for soft modes, at 1 mol/L. Each state is the lowest arrangement that was found for it, with no symmetry number or entropy of conformers, so values are for one bond. Changes of conformer and of hydrogen bonds, the moves of protons away from an intermediate's centre or within the reactants' and products' complexes, and a metal's uptake of water are all taken to be fast.", "barriers_and_rates": "The barrier is the largest rise in free energy along the path, from the separate reactants, their complex, or any intermediate that is reached before that rise's top. B3LYP-D4, with estimated thermal terms, judges which minima off the path are so reached. But where such a minimum seemed deep enough to raise the barrier, and its way in lay within about 30 kJ/mol of that top, ωB97M-V at 25 °C settles it for all methods. Every method's barrier is along the path that is lowest by ωB97M-V, which needn't be its own lowest. Rates are Eyring's, with no tunnelling or recrossing. The continuum is that of pure water at 25 °C at every temperature, which is a rough stand-in for a hot or concentrated bath, and its own entropy is counted in the energy. Bringing molecules together costs a gas's entropy here, so a barrier from the separate reactants probably grows too fast with temperature, by roughly 15 kJ/mol in 100 K, and these rates give no reliable activation energy."}, "known_errors": "These calculations missed their check against measurements, in every method. On 31 measured rates of molecules in water, ωB97M-V's barriers are 13 kJ/mol (17%) off on average, which is over a hundredfold in rate. It orders 49 of 53 clearly different pairs of molecules' rates rightly, but its differences are about as far off as the measured ones are large. Against 19 etch rates of Si, Ge and their compounds, each taken as one site's barrier, it's 27 kJ/mol (30%) off, and orders only 16 of 21 clear pairs rightly, so it doesn't predict selectivities. Its 22 activation energies are 30 kJ/mol (51%) too low on average. No molecule tested an oxidation, fluoride's attack on Si, or any bond of Si or Ge but Si–O, and nothing tested HfO₂, ZrO₂, a low-k film or any III–V compound but AlN. In our own tests, three new searches in place of the one, with an earlier and less thorough way of following them up, moved 102 barriers by 4 kJ/mol (6%) on average, 13 of them by over 10, and by at most 26. Converging and vibrating the structures again in a triple-zeta basis on every atom moved 21 smaller cases' barriers by 1.2 kJ/mol (1.4%) on average, and by at most 4. The forces leave out the grid's response. Adding it, on a finer grid, moved 34 structures' free energies by 0.3 kJ/mol on average (0.4% of a typical barrier), and by at most 3.", "separate_reactants": {"about": "The zero of every level is the cluster alone at 1 mol/L, and the etchant together with its waters at 1 mol/L, each in the continuum.", "cluster": {"centre": "Ge2", "centre's_charge": 2.02, "centre's_neighbours": [{"atoms": "Ge2–O5", "group": "O(Si), which leaves", "length_ang": 1.712, "bond_order": 0.84, "charge": -0.96, "hydrogen_bonds_accepted": 0}, {"atoms": "Ge2–F1", "group": "F", "length_ang": 1.731, "bond_order": 0.68, "charge": -0.54, "hydrogen_bonds_accepted": 0, "angle_from_the_leaving_atom": 114}, {"atoms": "Ge2–F3", "group": "F", "length_ang": 1.728, "bond_order": 0.68, "charge": -0.54, "hydrogen_bonds_accepted": 0, "angle_from_the_leaving_atom": 111}, {"atoms": "Ge2–F4", "group": "F", "length_ang": 1.729, "bond_order": 0.68, "charge": -0.54, "hydrogen_bonds_accepted": 0, "angle_from_the_leaving_atom": 112}], "highest_filled_eV": -11.605, "lowest_empty_eV": 0.129, "imaginary_modes_counted_as_real_per_cm": ["8i"]}, "etchant_with_its_waters": {"molecules": "F⁻ + 3 H₂O", "highest_filled_eV": -11.043, "imaginary_modes_counted_as_real_per_cm": ["44i"]}}, "mechanism": "associative: the centre takes a new group, and the bond breaks afterwards", "lowest_path_found": [{"point": "the reactants' complex", "molecules": "GeSiH₃OF₃ + F⁻ + 3 H₂O", "free_energy_at_25_C_kJ_per_mol": {"ωB97M-V": 40.3, "PBE0-D3(BJ)": 41.0, "r²SCAN-D4": 37.7, "LC-ωPBE-D3(BJ)": 42.5, "ωB97M-V in C-PCM": 47.8}, "energy_without_thermal_terms_by_ωB97M-V_kJ_per_mol": -22.2, "centre": "Ge2", "centre's_charge": 2.01, "centre's_neighbours": [{"atoms": "Ge2–O5", "group": "O(Si), which leaves", "length_ang": 1.708, "bond_order": 0.85, "charge": -0.95, "hydrogen_bonds_accepted": 0}, {"atoms": "Ge2–F1", "group": "F", "length_ang": 1.73, "bond_order": 0.68, "charge": -0.54, "hydrogen_bonds_accepted": 0, "angle_from_the_leaving_atom": 114}, {"atoms": "Ge2–F3", "group": "F", "length_ang": 1.734, "bond_order": 0.67, "charge": -0.53, "hydrogen_bonds_accepted": 1, "angle_from_the_leaving_atom": 114}, {"atoms": "Ge2–F4", "group": "F", "length_ang": 1.726, "bond_order": 0.69, "charge": -0.54, "hydrogen_bonds_accepted": 0, "angle_from_the_leaving_atom": 110}]}, {"point": "held point 1", "what": "No lower saddle was found for this part, in which Ge2–O10 forms and H19 moves from O10 to F7. In its place this is the structure relaxed with Ge2–O10 held apart, from which DFT falls to the bonded side when it's let go.", "force_left_on_that_bond_eV_per_ang": 0.07, "free_energy_at_25_C_kJ_per_mol": {"ωB97M-V": 39.2, "PBE0-D3(BJ)": 41.7, "r²SCAN-D4": 36.1, "LC-ωPBE-D3(BJ)": 41.9, "ωB97M-V in C-PCM": 42.6}, "energy_without_thermal_terms_by_ωB97M-V_kJ_per_mol": -25.9, "note": "By ωB97M-V, with the thermal terms, it lies under a neighbouring minimum, and so is no barrier from that side.", "centre": "Ge2", "centre's_charge": 2.0, "centre's_neighbours": [{"atoms": "Ge2–O5", "group": "O(Si), which leaves", "length_ang": 1.71, "bond_order": 0.84, "charge": -0.95, "hydrogen_bonds_accepted": 0}, {"atoms": "Ge2–F1", "group": "F", "length_ang": 1.731, "bond_order": 0.68, "charge": -0.54, "hydrogen_bonds_accepted": 0, "angle_from_the_leaving_atom": 115}, {"atoms": "Ge2–F3", "group": "F", "length_ang": 1.727, "bond_order": 0.68, "charge": -0.54, "hydrogen_bonds_accepted": 0, "angle_from_the_leaving_atom": 114}, {"atoms": "Ge2–F4", "group": "F", "length_ang": 1.732, "bond_order": 0.67, "charge": -0.54, "hydrogen_bonds_accepted": 0, "angle_from_the_leaving_atom": 110}, {"atoms": "Ge2–O10", "group": "OH₂", "length_ang": 3.458, "bond_order": 0, "charge": -0.86, "hydrogen_bonds_accepted": 0, "angle_from_the_leaving_atom": 80}]}, {"point": "intermediate 1", "what": "an adduct", "molecules": "GeSiH₄O₂F₃⁻ + HF + 2 H₂O", "free_energy_at_25_C_kJ_per_mol": {"ωB97M-V": -52.7, "PBE0-D3(BJ)": -50.5, "r²SCAN-D4": -60.2, "LC-ωPBE-D3(BJ)": -47.4, "ωB97M-V in C-PCM": -68.1}, "energy_without_thermal_terms_by_ωB97M-V_kJ_per_mol": -129.4, "centre": "Ge2", "centre's_charge": 1.86, "centre's_neighbours": [{"atoms": "Ge2–O5", "group": "O(Si), which leaves", "length_ang": 1.796, "bond_order": 0.68, "charge": -0.97, "hydrogen_bonds_accepted": 1}, {"atoms": "Ge2–F1", "group": "F", "length_ang": 1.817, "bond_order": 0.53, "charge": -0.63, "hydrogen_bonds_accepted": 0, "angle_from_the_leaving_atom": 91}, {"atoms": "Ge2–F3", "group": "F", "length_ang": 1.844, "bond_order": 0.5, "charge": -0.63, "hydrogen_bonds_accepted": 0, "angle_from_the_leaving_atom": 91}, {"atoms": "Ge2–F4", "group": "F", "length_ang": 1.78, "bond_order": 0.6, "charge": -0.59, "hydrogen_bonds_accepted": 0, "angle_from_the_leaving_atom": 118}, {"atoms": "Ge2–O8", "group": "OH", "length_ang": 1.796, "bond_order": 0.72, "charge": -0.84, "hydrogen_bonds_accepted": 1, "angle_from_the_leaving_atom": 122}]}, {"point": "saddle 1", "what": "Between the two ends of its descents, Ge2–F7 forms, H14 moves from F7 to O8, H17 moves from O8 to O9 and H18 moves from O9 to O10.", "unstable_mode_per_cm": "49i", "that_mode_mostly_changes": ["Ge2–F7"], "free_energy_at_25_C_kJ_per_mol": {"ωB97M-V": -36.7, "PBE0-D3(BJ)": -29.2, "r²SCAN-D4": -46.6, "LC-ωPBE-D3(BJ)": -26.7, "ωB97M-V in C-PCM": -49.9}, "energy_without_thermal_terms_by_ωB97M-V_kJ_per_mol": -113.5, "centre": "Ge2", "centre's_charge": 1.83, "centre's_neighbours": [{"atoms": "Ge2–O5", "group": "O(Si), which leaves", "length_ang": 1.794, "bond_order": 0.67, "charge": -1.0, "hydrogen_bonds_accepted": 0}, {"atoms": "Ge2–F1", "group": "F", "length_ang": 1.821, "bond_order": 0.52, "charge": -0.62, "hydrogen_bonds_accepted": 0, "angle_from_the_leaving_atom": 98}, {"atoms": "Ge2–F3", "group": "F", "length_ang": 1.799, "bond_order": 0.57, "charge": -0.6, "hydrogen_bonds_accepted": 0, "angle_from_the_leaving_atom": 101}, {"atoms": "Ge2–F4", "group": "F", "length_ang": 1.823, "bond_order": 0.53, "charge": -0.62, "hydrogen_bonds_accepted": 0, "angle_from_the_leaving_atom": 97}, {"atoms": "Ge2–F7", "group": "FH", "length_ang": 2.647, "bond_order": 0.1, "charge": -0.55, "hydrogen_bonds_accepted": 0, "angle_from_the_leaving_atom": 175}, {"atoms": "Ge2–O10", "group": "OH", "length_ang": 1.819, "bond_order": 0.68, "charge": -0.84, "hydrogen_bonds_accepted": 1, "angle_from_the_leaving_atom": 106}], "other_changing_bonds": [{"atoms": "F7–H14", "length_ang": 1.019, "bond_order": 0.55}, {"atoms": "O8–H14", "length_ang": 1.403, "bond_order": 0.27}]}, {"point": "intermediate 2", "what": "an adduct", "molecules": "GeSiH₅O₂F₄⁻ + 2 H₂O", "free_energy_at_25_C_kJ_per_mol": {"ωB97M-V": -85.4, "PBE0-D3(BJ)": -73.3, "r²SCAN-D4": -95.1, "LC-ωPBE-D3(BJ)": -73.8, "ωB97M-V in C-PCM": -96.5}, "energy_without_thermal_terms_by_ωB97M-V_kJ_per_mol": -171.5, "centre": "Ge2", "centre's_charge": 1.84, "centre's_neighbours": [{"atoms": "Ge2–O5", "group": "O(Si), which leaves", "length_ang": 1.846, "bond_order": 0.58, "charge": -0.98, "hydrogen_bonds_accepted": 1}, {"atoms": "Ge2–F1", "group": "F", "length_ang": 1.82, "bond_order": 0.52, "charge": -0.63, "hydrogen_bonds_accepted": 0, "angle_from_the_leaving_atom": 90}, {"atoms": "Ge2–F3", "group": "F", "length_ang": 1.816, "bond_order": 0.54, "charge": -0.63, "hydrogen_bonds_accepted": 0, "angle_from_the_leaving_atom": 95}, {"atoms": "Ge2–F4", "group": "F", "length_ang": 1.827, "bond_order": 0.53, "charge": -0.63, "hydrogen_bonds_accepted": 0, "angle_from_the_leaving_atom": 173}, {"atoms": "Ge2–F7", "group": "F", "length_ang": 1.831, "bond_order": 0.51, "charge": -0.62, "hydrogen_bonds_accepted": 0, "angle_from_the_leaving_atom": 91}, {"atoms": "Ge2–O9", "group": "OH₂", "length_ang": 2.022, "bond_order": 0.39, "charge": -0.69, "hydrogen_bonds_accepted": 0, "angle_from_the_leaving_atom": 88}]}, {"point": "saddle 2", "what": "Between the two ends of its descents, H15 moves from O8 to O5 and H16 moves from O9 to O8.", "unstable_mode_per_cm": "604i", "that_mode_mostly_changes": ["O5–H15", "O8–H15"], "free_energy_at_25_C_kJ_per_mol": {"ωB97M-V": -58.3, "PBE0-D3(BJ)": -50.4, "r²SCAN-D4": -75.6, "LC-ωPBE-D3(BJ)": -48.3, "ωB97M-V in C-PCM": -67.8}, "energy_without_thermal_terms_by_ωB97M-V_kJ_per_mol": -138.5, "centre": "Ge2", "centre's_charge": 1.82, "centre's_neighbours": [{"atoms": "Ge2–O5", "group": "O(Si), which leaves", "length_ang": 1.959, "bond_order": 0.45, "charge": -0.9, "hydrogen_bonds_accepted": 1}, {"atoms": "Ge2–F1", "group": "F", "length_ang": 1.826, "bond_order": 0.53, "charge": -0.63, "hydrogen_bonds_accepted": 0, "angle_from_the_leaving_atom": 175}, {"atoms": "Ge2–F3", "group": "F", "length_ang": 1.834, "bond_order": 0.51, "charge": -0.62, "hydrogen_bonds_accepted": 0, "angle_from_the_leaving_atom": 86}, {"atoms": "Ge2–F4", "group": "F", "length_ang": 1.855, "bond_order": 0.47, "charge": -0.61, "hydrogen_bonds_accepted": 1, "angle_from_the_leaving_atom": 88}, {"atoms": "Ge2–F7", "group": "F", "length_ang": 1.834, "bond_order": 0.51, "charge": -0.64, "hydrogen_bonds_accepted": 0, "angle_from_the_leaving_atom": 90}, {"atoms": "Ge2–O9", "group": "OH", "length_ang": 1.86, "bond_order": 0.61, "charge": -0.88, "hydrogen_bonds_accepted": 1, "angle_from_the_leaving_atom": 90}], "other_changing_bonds": [{"atoms": "O5–H15", "length_ang": 1.222, "bond_order": 0.4}, {"atoms": "O8–H15", "length_ang": 1.197, "bond_order": 0.43}, {"atoms": "O9–H16", "length_ang": 1.744, "bond_order": 0.11}]}, {"point": "intermediate 3", "what": "an adduct", "molecules": "GeSiH₅O₂F₄⁻ + 2 H₂O", "free_energy_at_25_C_kJ_per_mol": {"ωB97M-V": -68.1, "PBE0-D3(BJ)": -57.3, "r²SCAN-D4": -78.4, "LC-ωPBE-D3(BJ)": -57.6, "ωB97M-V in C-PCM": -80.9}, "energy_without_thermal_terms_by_ωB97M-V_kJ_per_mol": -150.1, "centre": "Ge2", "centre's_charge": 1.84, "centre's_neighbours": [{"atoms": "Ge2–O5", "group": "OH(Si), which leaves", "length_ang": 2.032, "bond_order": 0.37, "charge": -0.84, "hydrogen_bonds_accepted": 0}, {"atoms": "Ge2–F1", "group": "F", "length_ang": 1.825, "bond_order": 0.53, "charge": -0.63, "hydrogen_bonds_accepted": 0, "angle_from_the_leaving_atom": 86}, {"atoms": "Ge2–F3", "group": "F", "length_ang": 1.82, "bond_order": 0.53, "charge": -0.63, "hydrogen_bonds_accepted": 0, "angle_from_the_leaving_atom": 175}, {"atoms": "Ge2–F4", "group": "F", "length_ang": 1.816, "bond_order": 0.52, "charge": -0.63, "hydrogen_bonds_accepted": 0, "angle_from_the_leaving_atom": 88}, {"atoms": "Ge2–F7", "group": "F", "length_ang": 1.837, "bond_order": 0.49, "charge": -0.62, "hydrogen_bonds_accepted": 0, "angle_from_the_leaving_atom": 85}, {"atoms": "Ge2–O10", "group": "OH", "length_ang": 1.848, "bond_order": 0.62, "charge": -0.87, "hydrogen_bonds_accepted": 1, "angle_from_the_leaving_atom": 90}]}, {"point": "saddle 3", "what": "Between the two ends of its descents, Ge2–O5 breaks.", "unstable_mode_per_cm": "64i", "that_mode_mostly_changes": ["Ge2–O5"], "free_energy_at_25_C_kJ_per_mol": {"ωB97M-V": -44.2, "PBE0-D3(BJ)": -35.5, "r²SCAN-D4": -52.1, "LC-ωPBE-D3(BJ)": -31.9, "ωB97M-V in C-PCM": -54.8}, "energy_without_thermal_terms_by_ωB97M-V_kJ_per_mol": -127.1, "centre": "Ge2", "centre's_charge": 1.89, "centre's_neighbours": [{"atoms": "Ge2–O5", "group": "OH(Si), which leaves", "length_ang": 3.066, "bond_order": 0.05, "charge": -0.92, "hydrogen_bonds_accepted": 0}, {"atoms": "Ge2–F1", "group": "F", "length_ang": 1.83, "bond_order": 0.51, "charge": -0.6, "hydrogen_bonds_accepted": 1, "angle_from_the_leaving_atom": 92}, {"atoms": "Ge2–F3", "group": "F", "length_ang": 1.778, "bond_order": 0.6, "charge": -0.57, "hydrogen_bonds_accepted": 0, "angle_from_the_leaving_atom": 69}, {"atoms": "Ge2–F4", "group": "F", "length_ang": 1.772, "bond_order": 0.6, "charge": -0.59, "hydrogen_bonds_accepted": 0, "angle_from_the_leaving_atom": 173}, {"atoms": "Ge2–F7", "group": "F", "length_ang": 1.817, "bond_order": 0.54, "charge": -0.62, "hydrogen_bonds_accepted": 0, "angle_from_the_leaving_atom": 82}, {"atoms": "Ge2–O8", "group": "OH", "length_ang": 1.795, "bond_order": 0.73, "charge": -0.84, "hydrogen_bonds_accepted": 1, "angle_from_the_leaving_atom": 75}]}, {"point": "the products' complex", "molecules": "GeH₃O₂F₄⁻ + SiH₄O + H₂O", "free_energy_at_25_C_kJ_per_mol": {"ωB97M-V": -68.3, "PBE0-D3(BJ)": -59.5, "r²SCAN-D4": -78.9, "LC-ωPBE-D3(BJ)": -57.9, "ωB97M-V in C-PCM": -80.4}, "energy_without_thermal_terms_by_ωB97M-V_kJ_per_mol": -150.7, "centre": "Ge2", "centre's_charge": 1.84, "centre's_neighbours": [{"atoms": "Ge2–O5", "group": "OH(Si), which leaves", "length_ang": 3.953, "bond_order": 0, "charge": -0.9, "hydrogen_bonds_accepted": 1}, {"atoms": "Ge2–F1", "group": "F", "length_ang": 1.822, "bond_order": 0.52, "charge": -0.64, "hydrogen_bonds_accepted": 0}, {"atoms": "Ge2–F3", "group": "F", "length_ang": 1.829, "bond_order": 0.52, "charge": -0.63, "hydrogen_bonds_accepted": 0}, {"atoms": "Ge2–F4", "group": "F", "length_ang": 1.818, "bond_order": 0.53, "charge": -0.63, "hydrogen_bonds_accepted": 0}, {"atoms": "Ge2–F7", "group": "F", "length_ang": 1.831, "bond_order": 0.51, "charge": -0.64, "hydrogen_bonds_accepted": 0}, {"atoms": "Ge2–O8", "group": "OH₂", "length_ang": 2.049, "bond_order": 0.36, "charge": -0.69, "hydrogen_bonds_accepted": 0}, {"atoms": "Ge2–O10", "group": "OH", "length_ang": 1.843, "bond_order": 0.62, "charge": -0.86, "hydrogen_bonds_accepted": 1}]}], "barrier": {"at_25_C_kJ_per_mol": {"ωB97M-V": 41.2, "PBE0-D3(BJ)": 41.7, "r²SCAN-D4": 43.0, "LC-ωPBE-D3(BJ)": 42.5, "ωB97M-V in C-PCM": 47.8}, "range_over_the_methods_kJ_per_mol": 6.6, "that_range_as_percent_of_ωB97M-V's_barrier": 16, "by_ωB97M-V_it_runs": "from intermediate 2 to saddle 3", "its_parts_by_ωB97M-V_kJ_per_mol": {"energy_in_a_vacuum": -21.1, "the_continuum": 65.6, "zero_point_energy": -2.2, "thermal_enthalpy": -0.3, "minus_T_times_entropy": -0.7}, "the_same_rise_by_the_structures'_B3LYP-D4_kJ_per_mol": 46.4}, "rates": [{"celsius": 25, "barrier_by_ωB97M-V_kJ_per_mol": 41.2, "log10_of_the_rate_per_second_with_1_mol_per_L_of_etchant": {"ωB97M-V": 5.6, "PBE0-D3(BJ)": 5.5, "r²SCAN-D4": 5.3, "LC-ωPBE-D3(BJ)": 5.3, "ωB97M-V in C-PCM": 4.4}}, {"celsius": 80, "barrier_by_ωB97M-V_kJ_per_mol": 50.3, "log10_of_the_rate_per_second_with_1_mol_per_L_of_etchant": {"ωB97M-V": 5.4, "PBE0-D3(BJ)": 5.1, "r²SCAN-D4": 5.8, "LC-ωPBE-D3(BJ)": 5.1, "ωB97M-V in C-PCM": 4.3}}], "another_path": {"mechanism": "associative: the centre takes a new group, and the bond breaks afterwards", "points": ["the reactants' complex", {"point": "held point 2", "what": "No lower saddle was found for this part, in which Ge2–F7 forms. In its place this is the structure relaxed with Ge2–F7 held apart, from which DFT falls to the bonded side when it's let go.", "force_left_on_that_bond_eV_per_ang": 0.06, "free_energy_at_25_C_kJ_per_mol": {"ωB97M-V": 37.1, "PBE0-D3(BJ)": 40.1, "r²SCAN-D4": 33.3, "LC-ωPBE-D3(BJ)": 40.7, "ωB97M-V in C-PCM": 41.7}, "energy_without_thermal_terms_by_ωB97M-V_kJ_per_mol": -26.7, "note": "By ωB97M-V, with the thermal terms, it lies under a neighbouring minimum, and so is no barrier from that side.", "centre": "Ge2", "centre's_charge": 1.99, "centre's_neighbours": [{"atoms": "Ge2–O5", "group": "O(Si), which leaves", "length_ang": 1.711, "bond_order": 0.84, "charge": -0.95, "hydrogen_bonds_accepted": 0}, {"atoms": "Ge2–F1", "group": "F", "length_ang": 1.726, "bond_order": 0.68, "charge": -0.53, "hydrogen_bonds_accepted": 0, "angle_from_the_leaving_atom": 112}, {"atoms": "Ge2–F3", "group": "F", "length_ang": 1.73, "bond_order": 0.68, "charge": -0.53, "hydrogen_bonds_accepted": 0, "angle_from_the_leaving_atom": 115}, {"atoms": "Ge2–F4", "group": "F", "length_ang": 1.734, "bond_order": 0.67, "charge": -0.54, "hydrogen_bonds_accepted": 0, "angle_from_the_leaving_atom": 112}, {"atoms": "Ge2–F7", "group": "F", "length_ang": 3.368, "bond_order": 0, "charge": -0.69, "hydrogen_bonds_accepted": 3, "angle_from_the_leaving_atom": 74}]}, {"point": "intermediate 4", "what": "an adduct", "molecules": "GeSiH₃OF₄⁻ + 3 H₂O", "free_energy_at_25_C_kJ_per_mol": {"ωB97M-V": -61.0, "PBE0-D3(BJ)": -53.4, "r²SCAN-D4": -65.4, "LC-ωPBE-D3(BJ)": -52.2, "ωB97M-V in C-PCM": -70.2}, "energy_without_thermal_terms_by_ωB97M-V_kJ_per_mol": -135.0, "centre": "Ge2", "centre's_charge": 1.91, "centre's_neighbours": [{"atoms": "Ge2–O5", "group": "O(Si), which leaves", "length_ang": 1.777, "bond_order": 0.71, "charge": -0.97, "hydrogen_bonds_accepted": 1}, {"atoms": "Ge2–F1", "group": "F", "length_ang": 1.77, "bond_order": 0.61, "charge": -0.58, "hydrogen_bonds_accepted": 0, "angle_from_the_leaving_atom": 120}, {"atoms": "Ge2–F3", "group": "F", "length_ang": 1.804, "bond_order": 0.56, "charge": -0.61, "hydrogen_bonds_accepted": 0, "angle_from_the_leaving_atom": 93}, {"atoms": "Ge2–F4", "group": "F", "length_ang": 1.77, "bond_order": 0.61, "charge": -0.58, "hydrogen_bonds_accepted": 0, "angle_from_the_leaving_atom": 121}, {"atoms": "Ge2–F7", "group": "F", "length_ang": 1.845, "bond_order": 0.49, "charge": -0.59, "hydrogen_bonds_accepted": 1, "angle_from_the_leaving_atom": 92}]}, {"point": "saddle 4", "what": "Between the two ends of its descents, Ge2–O10 forms.", "unstable_mode_per_cm": "101i", "that_mode_mostly_changes": ["Ge2–O10"], "free_energy_at_25_C_kJ_per_mol": {"ωB97M-V": -53.2, "PBE0-D3(BJ)": -42.0, "r²SCAN-D4": -57.8, "LC-ωPBE-D3(BJ)": -41.5, "ωB97M-V in C-PCM": -65.5}, "energy_without_thermal_terms_by_ωB97M-V_kJ_per_mol": -127.2, "centre": "Ge2", "centre's_charge": 1.9, "centre's_neighbours": [{"atoms": "Ge2–O5", "group": "O(Si), which leaves", "length_ang": 1.776, "bond_order": 0.72, "charge": -0.98, "hydrogen_bonds_accepted": 0}, {"atoms": "Ge2–F1", "group": "F", "length_ang": 1.819, "bond_order": 0.53, "charge": -0.61, "hydrogen_bonds_accepted": 0, "angle_from_the_leaving_atom": 92}, {"atoms": "Ge2–F3", "group": "F", "length_ang": 1.778, "bond_order": 0.6, "charge": -0.58, "hydrogen_bonds_accepted": 0, "angle_from_the_leaving_atom": 139}, {"atoms": "Ge2–F4", "group": "F", "length_ang": 1.77, "bond_order": 0.6, "charge": -0.59, "hydrogen_bonds_accepted": 0, "angle_from_the_leaving_atom": 113}, {"atoms": "Ge2–F7", "group": "F", "length_ang": 1.831, "bond_order": 0.51, "charge": -0.59, "hydrogen_bonds_accepted": 1, "angle_from_the_leaving_atom": 89}, {"atoms": "Ge2–O10", "group": "OH₂", "length_ang": 3.173, "bond_order": 0.04, "charge": -0.83, "hydrogen_bonds_accepted": 0, "angle_from_the_leaving_atom": 74}]}, "intermediate 2", "saddle 2", "intermediate 3", "saddle 3", "the products' complex"], "barrier_at_25_C_kJ_per_mol": {"ωB97M-V": 41.2, "PBE0-D3(BJ)": 41.0, "r²SCAN-D4": 43.0, "LC-ωPBE-D3(BJ)": 42.5, "ωB97M-V in C-PCM": 47.8}}, "other_minima": [{"point": "intermediate 5", "what": "an adduct", "molecules": "GeSiH₄O₂F₄²⁻ + H₃O⁺ + H₂O", "free_energy_at_25_C_kJ_per_mol": {"ωB97M-V": -54.7, "PBE0-D3(BJ)": -47.5, "r²SCAN-D4": -72.4, "LC-ωPBE-D3(BJ)": -46.4, "ωB97M-V in C-PCM": -59.4}, "energy_without_thermal_terms_by_ωB97M-V_kJ_per_mol": -138.9, "centre": "Ge2", "centre's_charge": 1.82, "centre's_neighbours": [{"atoms": "Ge2–O5", "group": "O(Si), which leaves", "length_ang": 1.909, "bond_order": 0.5, "charge": -0.95, "hydrogen_bonds_accepted": 1}, {"atoms": "Ge2–F1", "group": "F", "length_ang": 1.838, "bond_order": 0.51, "charge": -0.64, "hydrogen_bonds_accepted": 0, "angle_from_the_leaving_atom": 91}, {"atoms": "Ge2–F3", "group": "F", "length_ang": 1.844, "bond_order": 0.51, "charge": -0.64, "hydrogen_bonds_accepted": 0, "angle_from_the_leaving_atom": 179}, {"atoms": "Ge2–F4", "group": "F", "length_ang": 1.839, "bond_order": 0.5, "charge": -0.65, "hydrogen_bonds_accepted": 0, "angle_from_the_leaving_atom": 90}, {"atoms": "Ge2–F7", "group": "F", "length_ang": 1.85, "bond_order": 0.48, "charge": -0.64, "hydrogen_bonds_accepted": 0, "angle_from_the_leaving_atom": 89}, {"atoms": "Ge2–O10", "group": "OH", "length_ang": 1.874, "bond_order": 0.58, "charge": -0.86, "hydrogen_bonds_accepted": 1, "angle_from_the_leaving_atom": 90}]}], "net_reaction": {"about": "That bond's reaction with the neutral reagent, between separate molecules in the continuum with no explicit water, each at 1 mol/L but for water, which is pure. Against eight measured equilibria, ωB97M-V's net reactions are 28 kJ/mol (109%) too favourable for the four in which HF replaces a borate's OH, and 6 (47%) off on average for the rest. Against the NBS tables (Wagman et al., J. Phys. Chem. Ref. Data 11, Suppl. 2, 1982), ωB97M-V in SMD hydrates a lone HF 14 kJ/mol (43%) too weakly, and a water 4 kJ/mol (16%) too strongly, which by itself makes the side with HF too high.", "smiles": "F + [F][Ge]([F])([F])[O][SiH3] >> O[SiH3] + [F][Ge]([F])([F])[F]", "free_energy_at_25_C_kJ_per_mol": {"ωB97M-V": -3.0, "PBE0-D3(BJ)": -2.0, "r²SCAN-D4": -7.4, "LC-ωPBE-D3(BJ)": -0.4, "CCSD(T)": 1.3, "ωB97M-V in C-PCM": 3.7}, "energy_without_thermal_terms_by_ωB97M-V_kJ_per_mol": 1.5}, "other_saddles_or_held_points": {"about": "These are the structures' own B3LYP-D4 energies, with no thermal terms, above the reactants' complex. None is on the paths above.", "list": [{"between": ["intermediate 5", "intermediate 2"], "is_a_saddle": true, "energy_kJ_per_mol": -113.5, "changing_bonds_ang": ["O–H 1.53", "O–H 1.03", "O–H 1.26", "O–H 1.16"]}, {"between": ["intermediate 3", "intermediate 1"], "is_a_saddle": true, "energy_kJ_per_mol": -87.4, "changing_bonds_ang": ["Ge–F 2.56", "F–H 1.02", "O–H 1.39"]}, {"between": ["intermediate 1", "an adduct"], "is_a_saddle": true, "energy_kJ_per_mol": -71.1, "changing_bonds_ang": ["F–H 1.34", "O–H 1.07", "O–H 1.22", "O–H 1.20"]}, {"between": ["the reactants' complex", "an adduct"], "is_a_saddle": false, "energy_kJ_per_mol": 1.9, "changing_bonds_ang": ["Ge–O 3.46"]}]}, "starts_in_the_search": 7668, "series": ["Ge–OSiH₃, with OH or F on the centre, in which what changes is the number of F groups on the centre", "GeF₃–OSiH₃ with each etchant"], "structures_ang": {"the separate cluster": ["F -0.963 -2.183 -0.340", "Ge 0.368 -1.217 -0.880", "F 1.798 -2.154 -0.629", "F 0.198 -1.059 -2.593", "O 0.482 0.303 -0.101", "Si -0.317 1.358 0.927", "H 0.703 2.332 1.366", "H -1.404 2.023 0.177", "H -0.863 0.598 2.072"], "the reactants' complex": ["F 2.961 2.372 -1.434", "Ge 2.148 1.527 -0.163", "F 1.093 2.691 0.572", "F 3.347 1.154 1.021", "O 1.354 0.100 -0.665", "Si 0.240 -0.529 -1.748", "F -1.261 -0.822 1.195", "O -3.102 -1.899 -0.263", "O 1.073 -1.618 1.973", "O -1.685 1.731 1.249", "H -1.017 0.242 -1.682", "H 0.825 -0.425 -3.105", "H 0.057 -1.942 -1.370", "H -3.159 -1.354 -1.061", "H -2.379 -1.476 0.282", "H 0.172 -1.313 1.668", "H 1.668 -1.335 1.263", "H -0.834 2.145 1.043", "H -1.501 0.750 1.224"], "held point 1": ["F -2.817 -1.934 0.538", "Ge -2.499 -0.420 -0.239", "F -2.164 -0.752 -1.901", "F -4.015 0.416 -0.258", "O -1.311 0.549 0.517", "Si -0.141 0.603 1.712", "F 1.426 -0.227 -1.114", "O 0.144 1.823 -2.041", "O 3.531 0.405 0.246", "O 0.260 -2.473 -0.605", "H 0.520 -0.711 1.842", "H 0.807 1.664 1.323", "H -0.818 0.955 2.980", "H 0.629 1.028 -1.680", "H -0.592 1.948 -1.424", "H 3.274 1.154 0.804", "H 2.703 0.175 -0.266", "H 0.348 -2.602 0.350", "H 0.714 -1.601 -0.786"], "intermediate 1": ["F 0.663 2.038 1.141", "Ge 1.613 0.574 0.637", "F 2.651 -0.870 0.147", "F 3.098 1.554 0.688", "O 0.723 0.497 -0.921", "Si 1.009 -0.459 -2.252", "F -3.161 -0.989 -1.697", "O 1.027 -0.288 2.099", "O -2.013 0.651 -0.316", "O -1.737 -0.238 2.237", "H 2.378 -0.249 -2.779", "H 0.799 -1.893 -1.948", "H 0.018 -0.028 -3.266", "H 1.398 -1.185 2.134", "H -0.752 -0.270 2.274", "H -1.070 0.705 -0.586", "H -2.675 -0.318 -1.119", "H -1.975 0.345 0.630", "H -1.992 0.423 2.899"], "saddle 1": ["F -0.978 -0.584 0.237", "Ge 0.745 -1.045 -0.136", "F 0.530 -2.455 0.960", "F 2.538 -1.365 -0.062", "O 0.454 -1.807 -1.734", "Si -0.904 -1.947 -2.650", "F 1.157 -0.130 2.314", "O -0.288 1.737 2.849", "O -0.335 2.827 0.424", "O 1.075 0.713 -0.468", "H -1.946 -2.752 -1.963", "H -0.516 -2.633 -3.906", "H -1.476 -0.617 -2.983", "H 0.538 0.643 2.550", "H -1.170 1.428 3.110", "H -1.195 2.844 -0.022", "H -0.413 2.211 1.975", "H 0.154 2.061 0.023", "H 2.031 0.871 -0.517"], "intermediate 2": ["F 2.084 -0.532 0.378", "Ge 0.698 -0.213 1.513", "F 1.645 1.035 2.430", "F 1.294 -1.559 2.595", "O -0.025 0.984 0.308", "Si -1.394 1.886 0.455", "F -0.745 -0.009 2.622", "O 0.918 0.710 -2.239", "O -0.351 -1.671 0.585", "O -0.127 -1.776 -1.991", "H -1.347 2.790 1.632", "H -1.480 2.717 -0.773", "H -2.617 1.050 0.539", "H 0.634 0.890 -1.307", "H 0.393 1.316 -2.784", "H -0.241 -1.735 -0.429", "H -0.137 -2.545 0.951", "H 0.523 -2.440 -2.271", "H 0.278 -0.897 -2.215"], "saddle 2": ["F -2.341 0.037 -2.325", "Ge -1.079 0.423 -1.062", "F -2.388 1.093 0.035", "F -1.332 -1.249 -0.297", "O 0.156 0.847 0.399", "Si -0.181 1.711 1.780", "F -0.826 2.093 -1.773", "O 2.016 -0.598 -0.067", "O 0.324 -0.287 -2.057", "O 0.649 -2.648 0.910", "H -1.137 0.997 2.658", "H 1.113 1.848 2.494", "H -0.702 3.055 1.446", "H 1.695 -1.459 0.335", "H 1.165 0.167 0.282", "H 1.668 -0.638 -1.004", "H 0.593 0.359 -2.727", "H -0.146 -2.243 0.493", "H 0.754 -3.510 0.479"], "intermediate 3": ["F -1.940 -1.064 -1.947", "Ge -1.466 0.311 -0.845", "F -3.060 1.123 -1.179", "F -2.091 -0.631 0.578", "O 0.296 -0.675 -0.624", "Si 1.566 -0.684 -1.732", "F -0.633 1.122 -2.267", "O 0.869 -1.389 1.736", "O 0.044 0.952 2.737", "O -0.889 1.632 0.312", "H 2.538 -1.667 -1.202", "H 2.200 0.649 -1.815", "H 1.058 -1.117 -3.047", "H 0.293 -2.097 2.064", "H 0.498 -1.007 0.341", "H 0.597 -0.567 2.232", "H 0.765 1.555 2.977", "H -0.362 2.286 -0.170", "H -0.283 1.269 1.851"], "saddle 3": ["F 0.251 0.510 -2.017", "Ge 1.738 -0.082 -1.130", "F 1.744 1.476 -0.271", "F 2.771 0.152 -2.550", "O 0.205 -0.271 1.518", "Si -0.248 1.184 2.156", "F 3.115 -0.620 -0.074", "O 1.010 -1.723 -1.118", "O -1.511 -1.781 0.083", "O -2.376 0.525 -1.239", "H -0.902 2.057 1.148", "H -1.208 0.988 3.276", "H 0.975 1.833 2.678", "H -2.514 1.235 -0.594", "H 1.575 -2.327 -0.608", "H -0.710 -1.914 -0.469", "H -0.495 -0.840 1.100", "H -1.445 0.632 -1.528", "H -1.974 -1.035 -0.361"], "the products' complex": ["F 0.771 1.717 1.269", "Ge 1.834 0.249 1.460", "F 3.221 1.172 0.705", "F 2.353 0.749 3.129", "O -1.042 0.277 -1.252", "Si -1.746 -0.005 -2.726", "F 2.892 -1.245 1.500", "O 1.408 -0.247 -0.482", "O -2.098 -0.305 1.063", "O 0.363 -0.719 2.002", "H -2.910 0.893 -2.931", "H -0.707 0.273 -3.742", "H -2.202 -1.413 -2.840", "H 0.477 -0.025 -0.801", "H 2.024 0.192 -1.092", "H -1.206 -0.457 1.485", "H -1.549 0.095 -0.398", "H -2.483 0.449 1.535", "H 0.599 -1.652 2.116"], "held point 2": ["F 2.079 -1.189 0.479", "Ge 0.403 -1.596 0.530", "F -0.126 -1.912 -1.087", "F 0.351 -3.135 1.326", "O -0.504 -0.415 1.372", "Si -2.058 0.129 1.680", "F 0.756 1.260 -1.220", "O 1.391 2.091 1.151", "O -1.697 0.703 -1.825", "O 2.505 -0.163 -2.495", "H -3.023 -0.630 0.858", "H -2.311 -0.097 3.120", "H -2.092 1.571 1.366", "H 1.042 1.401 1.734", "H 1.144 1.774 0.237", "H -0.751 0.913 -1.585", "H -1.742 -0.263 -1.794", "H 1.832 0.381 -1.996", "H 2.801 -0.823 -1.852"], "intermediate 4": ["F 3.123 -0.584 1.740", "Ge 1.843 -0.500 0.521", "F 3.084 -0.426 -0.786", "F 1.210 -1.996 -0.182", "O 1.160 1.077 0.069", "Si 0.142 2.107 0.890", "F 0.615 -0.704 1.882", "O -1.888 -1.467 1.008", "O 0.008 0.749 -2.588", "O -1.820 -1.175 -1.737", "H -1.235 1.566 0.944", "H 0.643 2.349 2.263", "H 0.147 3.373 0.122", "H -1.835 -1.279 -0.754", "H -2.520 -0.838 1.387", "H -1.558 -2.045 -2.073", "H 0.539 0.926 -1.791", "H -0.637 0.066 -2.290", "H -1.020 -1.199 1.373"], "saddle 4": ["F -0.492 1.187 -2.745", "Ge 0.690 1.254 -1.364", "F 1.810 0.279 -2.343", "F 1.040 2.966 -1.641", "O -0.594 1.002 -0.163", "Si -2.227 0.785 -0.315", "F 1.932 1.162 -0.021", "O 1.172 0.189 2.433", "O -0.326 -1.925 1.509", "O 0.238 -1.882 -1.197", "H -2.747 0.628 1.063", "H -2.554 -0.426 -1.103", "H -2.867 1.966 -0.944", "H 1.482 0.575 1.587", "H 1.980 -0.064 2.906", "H 0.222 -1.202 1.902", "H -0.035 -2.734 1.954", "H 0.078 -1.920 -0.224", "H 1.200 -1.842 -1.293"], "intermediate 5": ["F -1.588 -2.415 0.640", "Ge -0.123 -1.331 0.878", "F 0.687 -2.677 1.845", "F 0.565 -2.001 -0.689", "O -0.972 0.067 -0.107", "Si -2.189 1.043 0.441", "F -0.928 -0.688 2.415", "O 0.268 0.773 -2.135", "O 2.484 0.748 -1.008", "O 1.376 -0.237 1.140", "H -1.734 1.974 1.501", "H -3.347 0.263 0.936", "H -2.625 1.850 -0.729", "H -0.311 0.437 -1.304", "H 0.230 0.091 -2.828", "H 1.260 0.799 -1.749", "H 2.809 1.640 -0.810", "H 2.128 0.376 -0.135", "H 2.011 -0.712 1.697"]}, "run_times": ["search by a learned potential (OrbMol-v2) plus a model of solvation, 2 runs (10 to 19 atoms): 170 to 1,001 s each on 16 vCPUs (AMD EPYC, Intel Xeon).", "convergence of saddles, with the descents to their ends, by B3LYP-D4 in C-PCM water, in PySCF, 9 runs (19 atoms): 374 to 697 s each on 8 vCPUs (AMD EPYC, Intel Xeon).", "relaxation of the lowest candidates by B3LYP-D4 in C-PCM water, in PySCF, 7 runs (19 atoms): 67 to 517 s each on 8 vCPUs (AMD EPYC, Intel Xeon).", "vibrations by B3LYP-D4 in C-PCM water, in PySCF, 13 runs (19 atoms): 317 to 482 s each on 16 vCPUs (AMD EPYC, Intel Xeon).", "def2-TZVPD single points in PySCF, in four functionals in SMD water, and in ωB97M-V also in C-PCM and a vacuum, 20 runs (2 to 19 atoms): 11 to 610 s each on 4 vCPUs (AMD EPYC, Intel Xeon).", "search by a learned potential (OrbMol-v2) plus a model of solvation, 4 runs (2 to 9 atoms): 11 to 127 s each on 4 vCPUs (AMD EPYC).", "relaxation of the lowest candidates by B3LYP-D4 in C-PCM water, in PySCF, 5 runs (2 to 10 atoms): 12 to 457 s each on 4 vCPUs (AMD EPYC, Intel Xeon).", "vibrations by B3LYP-D4 in C-PCM water, in PySCF, 5 runs (2 to 10 atoms): 7 to 179 s each on 4 vCPUs (AMD EPYC, Intel Xeon)."]}